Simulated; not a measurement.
{"formula": "Mg2CdZnS4", "space_group": "I-42m", "property": "Seebeck coefficient against doping and temperature", "of": {"carriers": "holes"}, "method": {"name": "Boltzmann equation at a constant relaxation time, on r²SCAN's bands with spin–orbit coupling", "program": "The DFT code and BoltzTraP2 26.3.1"}, "notes": ["BoltzTraP2 interpolated the bands from 137 k-points that symmetry leaves distinct, and misses further points near the edges by about 1 meV.", "Each mass is that of one parabolic band with as many holes and the same conductivity or Seebeck coefficient.", "The values without an axis are for grains of all orientations side by side.", "While one sign of carrier conducts, the coefficient depends on how the relaxation time changes with energy, and not on its length. The second set of values has scattering in proportion to the density of states, which in doped crystals missed measurements by more, nearly always falling short, and sometimes had the wrong sign.", "Doping only moves the Fermi level in the static crystal's bands, which is crude at 10²¹ per cm³. Phonon drag and polarons are left out, and whether the crystal can be so doped or so heated isn't calculated.", "The remaining notes are on the crystal's structure and ground state.", "The gap in r²SCAN is typically 20 to 30% too narrow, by our tests."], "caution": "Some of these results are doubtful; see the notes after them.", "values": {"net_doping_per_cm3": [1e+18, 1e+19, 1e+20, 1e+21], "seebeck_coefficient_microvolt_per_K": {"300 K": [631, 434, 248, 100], "600 K": [739, 541, 345, 163], "900 K": [789, 591, 393, 201]}, "seebeck_coefficient_with_scattering_by_density_of_states_microvolt_per_K": {"300 K": [522, 328, 163, 65], "600 K": [659, 462, 271, 113], "900 K": [723, 525, 329, 149]}, "seebeck_coefficient_by_axis_microvolt_per_K": {"a": {"300 K": [628, 431, 246, 99], "600 K": [739, 540, 345, 164], "900 K": [790, 592, 394, 203]}, "c": {"300 K": [639, 442, 255, 100], "600 K": [741, 543, 347, 161], "900 K": [787, 588, 391, 197]}}, "conductivity_over_relaxation_time_1e18_per_ohm_m_s": {"300 K": [0.021, 0.21, 2.1, 22], "600 K": [0.021, 0.21, 2.1, 21], "900 K": [0.02, 0.2, 2.0, 20]}, "conductivity_over_relaxation_time_by_axis_1e18_per_ohm_m_s": {"a": {"300 K": [0.023, 0.23, 2.2, 22], "600 K": [0.022, 0.22, 2.2, 22], "900 K": [0.021, 0.21, 2.1, 21]}, "c": {"300 K": [0.019, 0.19, 1.9, 20], "600 K": [0.019, 0.19, 1.9, 19], "900 K": [0.018, 0.18, 1.8, 18]}}, "fermi_level_below_the_valence_band_top_eV": {"300 K": [-0.11, -0.05, 0.02, 0.13], "600 K": [-0.29, -0.17, -0.05, 0.1], "900 K": [-0.5, -0.32, -0.14, 0.07]}, "conductivity_mass_in_electron_masses": {"300 K": [1.3, 1.3, 1.3, 1.3], "600 K": [1.3, 1.3, 1.3, 1.3], "900 K": [1.4, 1.4, 1.4, 1.4]}, "seebeck_mass_in_electron_masses": {"300 K": [2.9, 2.9, 3.1, 3.6], "600 K": [3.4, 3.4, 3.4, 3.5], "900 K": [3.3, 3.3, 3.3, 3.2]}, "highest_power_factor_over_relaxation_time_1e10_W_per_m_K2_s": {"300 K": 22, "600 K": 56, "900 K": 80}, "doping_at_that_power_factor_per_cm3": {"300 K": 8e+20, "600 K": 1e+21, "900 K": 1e+21}, "seebeck_coefficient_at_that_power_factor_microvolt_per_K": {"300 K": 110, "600 K": 163, "900 K": 201}, "gap_of_these_bands_eV": 2.89}, "structure": {"cell": {"a": 5.669, "c": 11.184}, "sites": [["Mg", "4d", 0, 0.5, 0.25], ["Cd", "2a", 0, 0, 0], ["Zn", "2b", 0, 0, 0.5], ["S", "8i", 0.2348, 0.2348, 0.3748]], "relaxed_in": "r²SCAN", "starting_structure": "a calculated one from the Alexandria database"}, "ground_state": {"method": "r²SCAN", "program": "dft", "energy_above_hull_meV_per_atom": 22, "magnetic_order": "none"}, "notes_on_the_results": {"notes": ["The bands have a gap of 2.89 eV, against a gap of 2.91 eV without spin–orbit coupling.", "Within 0.3 eV of their top, the valence bands have maxima at Γ (one valley), at Γ (one valley, 0.02 eV lower) and at Γ (one valley, 0.09 eV lower).", "The highest power factor is sought among the dopings of 10¹⁷ to 10²¹ per cm³ that give the coefficient the carriers' own sign, and leave the Fermi level within 0.5 eV of the gap. At 600 and 900 K it is still rising at one of those limits."], "on_the_method": {"known_error": "In our only tests with gaps over 1 eV in r²SCAN, on three oxides and TiCoSb, whose gaps reach 2.2 eV, it fell short of all 14 measured coefficients, typically by a third."}}, "run_times": {"this_property": ["r²SCAN+SOC single point with band energies, 3 runs (8 atoms, 75 k-points): from 10 s (bands at 27 k-points) to 18 s (bands at 80 k-points) on 16 vCPUs (AMD EPYC), summing to 40 s.", "BoltzTraP2, band interpolation and Boltzmann transport (8 atoms, 16 bands, 137 irreducible k-points): 5 s on 4 vCPUs (AMD EPYC).", "BoltzTraP2, band interpolation and search for valleys (8 atoms, 16 bands, 137 irreducible k-points): 2 s on 4 vCPUs (AMD EPYC).", "Together these used 11 vCPU-minutes."]}}